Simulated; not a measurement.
{"material": "amorphous SiO₂/largely crystalline HfO₂ with an oxide layer of 75% Zr and 25% Sn", "family": "dipole layers between amorphous silica and largely crystalline hafnia", "design": {"dopant": "Zr", "codopant": "Sn", "share": 25}, "added_cations_1e14_per_cm2": {"Sn": 1.81, "Zr": 5.44}, "method": "Learned potentials made this structure. NEP89 quenched the two films, and PET-MAD relaxed them, and then, with every mass set to 25 u, melted the middle of the stack at 5000 K, held it at 3200 K for 4.5 ps, cooled it to 1400 K in 9 ps and then to 100 K, and relaxed it. r²SCAN at 500 eV (PAW, Γ point, dipole correction) then relaxed it for up to 12 steps, towards 0.12 eV/Å. Atoms tagged 0 stayed where the potentials put them, and those tagged 2 moved as one body. The undoped stacks' and crystalline oxides' values were calculated beforehand in the DFT code, with the same PAW files. A threshold shift is the vacuum step of a blank, which is the same stack with a layer of HfO₂, less this stack's.", "check_against_measurements": "This method missed its check: for six elements, differences between mean shifts were 0.32 V off, where 0.25 was allowed and predicting no change gives 0.44. That supports a large change's direction, and not its size. The other quantities are unchecked. No measured shift was compared for Sn. No measured shift was compared for Zr.", "limits": "There is no silicon channel, gate metal or fixed charge, and the layer was put at the interface by hand. The potentials have no explicit long-range electrostatics. PET-MAD's energies favour large dipoles more than r²SCAN's do, so it probably exaggerates differences between layers. The slab's free faces can set its gap. The melt's height is fixed by an assumed volume for each oxide, which the added thickness mostly repeats.", "note": "This is one small glass. Its step scatters from glass to glass by 0.6 to 1.2 V, depending on the layer, so only the mean of many is a prediction. A state's shares are as the DFT code divides it among the atoms, and another division would give other shares.", "zero_of_the_shifts": "The blank only adds HfO₂ to HfO₂, which should shift nothing, yet its vacuum step lies 0.26 ± 0.05 V from that of the stack with no layer, for an unknown cause. So the zero of these shifts is unsure by about that much, and those from the blank were mostly more negative than the measured ones. This layer's mean shift is negative from the blank and positive from the stack with no layer, so the calculation doesn't show which way it moves a threshold.", "threshold_shift_of_all_cells_V": {"mean": -0.15, "standard_error": 0.069, "cells": 124, "mean_from_the_stack_with_no_layer": 0.107}, "r2SCAN": {"vacuum_step_hafnia_less_silica_eV": -1.292, "slab_gap_eV": 3.03, "highest_filled_state_shares": {"O": 0.94, "Si": 0.0, "Hf": 0.0, "Zr": 0.05, "Sn": 0.0}, "lowest_empty_state_shares": {"O": 0.52, "Si": 0.0, "Hf": 0.03, "Zr": 0.04, "Sn": 0.41}, "threshold_shift_V": -0.228, "largest_force_left_eV_per_angstrom": 0.043, "dopants": {"Sn": {"effective_coordination_number": 5.4, "oxygen_bond_angstrom": 2.042, "share_of_its_oxygens_on_Si": 0.11, "share_of_its_oxygens_on_Hf": 0.67}, "Zr": {"effective_coordination_number": 4.5, "oxygen_bond_angstrom": 2.066, "share_of_its_oxygens_on_Si": 0.08, "share_of_its_oxygens_on_Hf": 0.58}}, "Si_O_Si_bridges": 48, "oxygens_on_one_Si": 1, "O_O_bonds": 0}, "structure_from_the_learned_potentials": {"cell_angstrom": [10.5, 10.5, 30.0], "elements": "O Si O Si O O O Si O O Si Si O O Si Si O Si O Si O O O O O O Si O O Si Si O Si O O O O O O O O O Si O Si Si Si Si O O O O O O O O Si Si O O O O Si Si O O Si O O O O Si O O Hf O Hf O O O O O O O Hf Hf O Hf O O O O O O O O O O O Hf O Hf O O O Hf Hf O Hf O Hf O O O O Hf O O O O O Hf Hf Hf O Hf O Hf O O O O O Hf Hf O Hf Hf Hf O Hf O Hf O Zr O Zr Zr O O O O Zr Zr O O O Zr Sn O O O O O Sn O O O", "tags": "100110101110011100010110001110011100100000011001011110001000101100111110121121111111111222122111222222212111222122212121222111112221211222211122111111111111111111111111", "positions_angstrom": [[1.039, 0.844, 16.495], [8.084, 5.656, 6.918], [2.458, 1.23, 8.114], [0.589, 1.549, 12.236], [4.078, 6.006, 10.196], [4.621, 7.228, 5.823], [2.538, 3.064, 10.158], [8.967, 0.831, 7.502], [4.195, 7.036, 12.52], [5.793, 8.002, 10.669], [2.939, 3.299, 11.71], [7.81, 8.662, 7.119], [7.625, 8.585, 8.752], [8.45, 6.74, 10.869], [3.173, 6.263, 11.514], [6.57, 9.145, 9.834], [8.011, 5.58, 8.546], [2.859, 3.557, 6.085], [8.404, 7.239, 6.591], [8.454, 6.598, 12.477], [5.014, 1.647, 7.56], [9.497, 7.632, 13.153], [5.974, 2.154, 10.037], [6.356, 9.006, 6.487], [0.539, 3.223, 8.282], [4.599, 8.04, 8.286], [5.995, 2.477, 11.62], [9.319, 4.319, 10.425], [6.867, 6.78, 12.803], [5.016, 5.669, 6.237], [3.93, 6.607, 8.712], [6.25, 1.216, 12.619], [1.242, 7.388, 9.551], [2.677, 4.854, 12.118], [9.648, 1.973, 6.553], [4.716, 5.544, 7.815], [0.846, 0.941, 10.742], [10.43, 6.488, 9.27], [6.643, 5.344, 6.153], [5.637, 10.237, 9.076], [2.336, 6.854, 8.47], [2.965, 3.714, 7.696], [6.07, 1.26, 8.708], [7.257, 3.455, 11.885], [5.651, 7.674, 12.252], [10.417, 3.417, 6.764], [4.815, 8.59, 6.757], [9.787, 9.43, 13.089], [9.85, 0.458, 8.796], [7.315, 10.005, 10.989], [5.736, 9.181, 12.995], [0.253, 0.336, 13.229], [1.875, 7.13, 11.053], [3.967, 4.629, 5.49], [7.546, 1.38, 8.06], [0.984, 8.976, 9.362], [6.947, 10.272, 12.542], [3.644, 0.997, 6.972], [3.87, 9.921, 6.542], [9.304, 4.615, 6.533], [1.959, 2.367, 12.617], [1.226, 3.705, 5.781], [9.067, 5.774, 9.744], [8.847, 3.81, 11.892], [8.76, 9.914, 6.714], [3.258, 1.998, 5.725], [0.08, 10.163, 10.06], [6.334, 0.288, 15.62], [4.521, 3.039, 11.986], [8.967, 5.1, 12.901], [8.913, 0.963, 16.294], [2.073, 2.758, 8.648], [8.456, 3.285, 17.046], [3.245, 9.114, 22.688], [8.493, 3.851, 19.111], [8.388, 7.764, 20.871], [1.493, 8.0, 22.974], [1.575, 7.751, 20.81], [1.495, 10.472, 20.484], [1.553, 3.249, 17.01], [0.982, 8.404, 17.002], [8.514, 8.725, 17.152], [4.977, 10.477, 20.489], [1.576, 5.225, 20.618], [3.295, 1.212, 20.38], [3.283, 6.34, 20.338], [4.957, 7.742, 20.751], [10.244, 0.087, 24.077], [8.492, 4.185, 24.503], [4.991, 4.184, 24.51], [6.522, 7.787, 15.225], [8.495, 1.379, 24.452], [1.495, 9.439, 24.5], [6.751, 7.841, 18.884], [8.461, 5.249, 20.639], [10.277, 4.932, 18.842], [10.242, 9.115, 22.687], [8.492, 9.437, 24.502], [4.992, 6.628, 24.453], [3.244, 5.334, 24.079], [10.24, 1.338, 22.492], [3.245, 0.084, 24.079], [1.49, 6.629, 24.446], [8.504, 2.542, 20.787], [1.489, 1.38, 24.449], [10.241, 1.091, 20.382], [10.264, 6.276, 20.43], [10.253, 2.421, 18.845], [6.743, 0.085, 24.079], [3.246, 3.865, 22.688], [8.491, 2.749, 22.977], [8.448, 0.042, 20.545], [6.739, 3.866, 22.689], [3.245, 1.338, 22.497], [4.994, 9.436, 24.506], [1.552, 3.821, 19.096], [6.738, 6.588, 22.497], [3.103, 5.14, 18.539], [6.74, 9.116, 22.687], [1.482, 2.512, 20.789], [10.243, 6.587, 22.492], [8.492, 8.0, 22.976], [6.742, 5.334, 24.081], [1.41, 8.941, 19.114], [5.033, 5.21, 20.204], [8.494, 9.018, 19.215], [6.692, 0.065, 18.56], [4.955, 9.052, 19.051], [1.496, 4.187, 24.502], [3.244, 6.588, 22.495], [4.996, 1.379, 24.455], [8.948, 6.255, 16.126], [8.494, 6.626, 24.446], [5.062, 4.215, 18.278], [6.745, 6.368, 20.359], [10.244, 3.863, 22.687], [4.993, 7.998, 22.978], [1.495, 2.749, 22.975], [10.244, 5.335, 24.076], [10.204, 10.229, 18.675], [6.645, 1.284, 20.381], [4.972, 2.419, 20.923], [4.992, 2.748, 22.979], [6.742, 1.34, 22.495], [3.372, 6.854, 16.703], [3.523, 7.865, 15.092], [3.05, 1.437, 16.956], [7.191, 7.033, 16.785], [5.007, 2.569, 16.924], [3.666, 0.278, 15.601], [9.813, 2.593, 12.321], [10.358, 9.021, 14.714], [5.011, 9.253, 15.234], [6.885, 1.486, 16.964], [3.218, 10.444, 18.528], [4.949, 8.538, 17.131], [9.908, 9.407, 11.362], [0.11, 7.066, 15.541], [10.251, 2.424, 16.781], [10.181, 7.778, 19.147], [5.084, 5.708, 16.89], [3.173, 7.763, 18.787], [3.278, 2.577, 18.877], [1.661, 6.007, 15.941], [10.12, 9.886, 16.514], [7.014, 5.248, 18.52], [8.265, 10.015, 13.397], [6.681, 2.713, 18.905]]}, "structure_after_r2SCAN": {"cell_angstrom": [10.5, 10.5, 30.0], "elements": "O Si O Si O O O Si O O Si Si O O Si Si O Si O Si O O O O O O Si O O Si Si O Si O O O O O O O O O Si O Si Si Si Si O O O O O O O O Si Si O O O O Si Si O O Si O O O O Si O O Hf O Hf O O O O O O O Hf Hf O Hf O O O O O O O O O O O Hf O Hf O O O Hf Hf O Hf O Hf O O O O Hf O O O O O Hf Hf Hf O Hf O Hf O O O O O Hf Hf O Hf Hf Hf O Hf O Hf O Zr O Zr Zr O O O O Zr Zr O O O Zr Sn O O O O O Sn O O O", "tags": "100110101110011100010110001110011100100000011001011110001000101100111110121121111111111222122111222222212111222122212121222111112221211222211122111111111111111111111111", "positions_angstrom": [[0.662, 1.279, 16.407], [8.084, 5.656, 6.918], [2.458, 1.23, 8.114], [0.582, 1.63, 12.182], [4.085, 6.042, 10.209], [4.621, 7.228, 5.823], [2.52, 3.122, 10.145], [8.967, 0.831, 7.502], [4.199, 7.096, 12.539], [5.82, 8.019, 10.692], [2.924, 3.387, 11.688], [7.81, 8.662, 7.119], [7.625, 8.585, 8.752], [8.454, 6.792, 10.895], [3.182, 6.327, 11.526], [6.574, 9.154, 9.831], [8.011, 5.58, 8.546], [2.859, 3.557, 6.085], [8.404, 7.239, 6.591], [8.452, 6.681, 12.508], [5.014, 1.647, 7.56], [9.493, 7.726, 13.213], [5.965, 2.207, 9.999], [6.356, 9.006, 6.487], [0.539, 3.223, 8.282], [4.599, 8.04, 8.286], [5.97, 2.582, 11.565], [9.318, 4.379, 10.437], [6.892, 6.956, 12.882], [5.016, 5.669, 6.237], [3.93, 6.607, 8.712], [6.193, 1.318, 12.547], [1.244, 7.392, 9.549], [2.658, 4.927, 12.129], [9.648, 1.973, 6.553], [4.716, 5.544, 7.815], [0.853, 0.978, 10.706], [10.43, 6.488, 9.27], [6.643, 5.344, 6.153], [5.637, 10.237, 9.076], [2.336, 6.854, 8.47], [2.965, 3.714, 7.696], [6.07, 1.26, 8.708], [7.233, 3.548, 11.856], [5.638, 7.783, 12.292], [10.417, 3.417, 6.764], [4.815, 8.59, 6.757], [9.719, 9.585, 13.056], [9.85, 0.458, 8.796], [7.311, 10.07, 10.944], [5.635, 9.34, 12.906], [0.244, 0.423, 13.171], [1.882, 7.179, 11.05], [3.967, 4.629, 5.49], [7.546, 1.38, 8.06], [0.984, 8.976, 9.362], [6.875, 10.377, 12.467], [3.644, 0.997, 6.972], [3.87, 9.921, 6.542], [9.304, 4.615, 6.533], [1.942, 2.444, 12.576], [1.226, 3.705, 5.781], [9.051, 5.82, 9.752], [8.824, 3.883, 11.894], [8.76, 9.914, 6.714], [3.258, 1.998, 5.725], [0.089, 10.181, 10.048], [5.989, 0.73, 15.507], [4.509, 3.156, 11.935], [8.93, 5.167, 12.919], [8.543, 1.353, 16.216], [2.073, 2.758, 8.648], [8.026, 3.683, 16.952], [2.823, 9.595, 22.59], [8.072, 4.312, 19.011], [7.937, 8.249, 20.766], [1.07, 8.48, 22.875], [1.177, 8.217, 20.728], [1.089, 10.954, 20.399], [1.119, 3.709, 16.916], [0.665, 8.814, 16.989], [8.205, 9.078, 17.05], [4.569, 10.955, 20.384], [1.162, 5.697, 20.523], [2.883, 1.701, 20.28], [2.872, 6.809, 20.25], [4.56, 8.216, 20.661], [9.821, 0.567, 23.978], [8.07, 4.665, 24.404], [4.569, 4.664, 24.412], [6.086, 8.172, 15.193], [8.072, 1.859, 24.353], [1.073, 9.919, 24.402], [6.333, 8.305, 18.75], [8.033, 5.719, 20.536], [9.857, 5.398, 18.752], [9.82, 9.595, 22.589], [8.07, 9.917, 24.404], [4.57, 7.108, 24.354], [2.822, 5.815, 23.98], [9.818, 1.818, 22.394], [2.823, 0.564, 23.981], [1.068, 7.109, 24.347], [8.092, 3.018, 20.687], [1.067, 1.86, 24.351], [9.832, 1.558, 20.287], [9.85, 6.728, 20.343], [9.829, 2.876, 18.744], [6.321, 0.565, 23.98], [2.823, 4.345, 22.589], [8.069, 3.229, 22.878], [8.041, 0.514, 20.438], [6.317, 4.346, 22.591], [2.822, 1.818, 22.398], [4.571, 9.916, 24.408], [1.143, 4.298, 18.987], [6.315, 7.069, 22.398], [2.684, 5.62, 18.449], [6.318, 9.596, 22.588], [1.064, 2.993, 20.681], [9.82, 7.067, 22.394], [8.069, 8.48, 22.878], [6.319, 5.814, 23.982], [1.021, 9.401, 19.048], [4.625, 5.687, 20.1], [8.082, 9.483, 19.11], [6.305, 0.527, 18.458], [4.55, 9.53, 18.953], [1.074, 4.667, 24.404], [2.822, 7.068, 22.397], [4.574, 1.859, 24.356], [8.518, 6.56, 16.032], [8.072, 7.106, 24.348], [4.629, 4.682, 18.181], [6.327, 6.847, 20.261], [9.822, 4.343, 22.589], [4.571, 8.478, 22.879], [1.072, 3.229, 22.877], [9.822, 5.815, 23.977], [9.806, 10.68, 18.584], [6.233, 1.759, 20.284], [4.554, 2.9, 20.821], [4.57, 3.228, 22.881], [6.319, 1.82, 22.396], [2.966, 7.382, 16.598], [3.174, 8.311, 14.932], [2.666, 1.887, 16.854], [6.82, 7.396, 16.717], [4.615, 3.037, 16.83], [3.312, 0.752, 15.501], [9.794, 2.658, 12.289], [10.1, 9.312, 14.726], [4.644, 9.702, 15.116], [6.49, 1.944, 16.858], [2.817, 10.934, 18.446], [4.457, 9.084, 17.019], [9.88, 9.459, 11.349], [-0.291, 7.402, 15.541], [9.841, 2.84, 16.689], [9.777, 8.248, 19.1], [4.659, 6.206, 16.827], [2.791, 8.242, 18.728], [2.877, 3.066, 18.772], [1.324, 6.424, 15.844], [9.783, 10.29, 16.44], [6.608, 5.714, 18.407], [8.189, 10.152, 13.329], [6.261, 3.184, 18.818]]}, "run_times": ["melt and quench of 2 cells with the learned potential PET-MAD, 64 runs (168 atoms): 4,384 to 7,392 s each on 4 vCPUs (AMD EPYC).", "r²SCAN relaxation, 128 runs (168 atoms): 112 to 1,447 s each on 16 vCPUs (AMD EPYC, Intel Xeon).", "HSE06 single point, 4 runs (168 atoms): 461 to 690 s each on 16 vCPUs (AMD EPYC, Intel Xeon)."]}